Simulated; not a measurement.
{"formula": "BaSiF", "space_group": "R-3m", "property": "band gap under pressure", "method": {"name": "r²SCAN, from cells of slightly less and more volume with the shape and atoms relaxed, at 0 K", "program": "dft", "known_error": "In our tests of r²SCAN on nine mostly stiff crystals without moments, the gap's dE/d ln V was on average 1.0 eV from the measured one and its dE/dP 7 meV per GPa, though a soft crystal's error per GPa can be many times that."}, "caution": "The crystal's structure or ground state is in some doubt; see the notes after the results.", "structure": {"cell": {"a": 4.173, "c": 27.485}, "sites": [["Ba", "6c", 0, 0, 0.0986], ["Si", "6c", 0, 0, 0.3482], ["F", "6c", 0, 0, 0.197]], "relaxed_in": "r²SCAN", "starting_structure": "a calculated one from the Alexandria database"}, "values": {"gap_slope_with_pressure_meV_per_GPa": -43.5, "gap_slope_with_log_volume_eV": 2.43, "least_direct_gap_slope_with_log_volume_eV": -3.05, "hydrostatic_bulk_modulus_GPa": 55.9}, "ground_state": {"method": "r²SCAN", "program": "dft", "energy_above_hull_meV_per_atom": 78, "band_gap_eV": 0.13, "magnetic_order": "none"}, "notes_on_the_results": {"notes": ["With 1% less and more volume (steps of 0.01 in ln V), and the shape and atoms relaxed, the pressure changes by +0.57 and −0.55 GPa, which is a bulk modulus of 55.9 GPa. Each 1% of volume changes a by 0.32% and c by 0.35%.", "The r²SCAN gap changes by −24 meV when squeezed and by +24 meV when stretched, so dE/d ln V is 2.43 eV and dE/dP is −43.5 meV per GPa.", "The least direct gap changes by +31 meV when squeezed and by −30 meV when stretched, so its dE/d ln V is −3.05 eV and its dE/dP is 54.6 meV per GPa.", "The remaining notes are on the crystal's structure and ground state.", "In r²SCAN, a gap as narrow as this crystal's is often half the real one, or less."]}, "run_times": {"this_property": ["r²SCAN relaxation in a fixed cell, 5 runs (6 atoms, 338 k-points): from 10 s (1 step) to 19 s (5 steps) on 4 vCPUs (Intel Xeon), summing to 70 s.", "r²SCAN single point with band energies, 3 runs (6 atoms, 200 k-points, bands at 105 k-points): 16 s each on 4 vCPUs (Intel Xeon), summing to 48 s.", "Together these used 7.9 vCPU-minutes."]}}